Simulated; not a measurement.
{"formula": "Bi4Ge3O12", "space_group": "I-43d", "property": "an insulator's quasiparticle gap, as photoemission measures it", "method": {"name": "G₀W₀, starting from the crystal as relaxed in r²SCAN", "program": "dft", "settings": {"start": "HSE06"}, "as_run": ["G₀W₀ from HSE06, by the DFT code, on the structure that r²SCAN relaxed in the DFT code, with the screening's full dependence on frequency and without spin–orbit coupling or phonons."], "by_quantity": ["band gap, least direct gap: G₀W₀ from HSE06"], "in_general": "One step of many-body perturbation theory corrects a starting functional's band edges for screened exchange and correlation. Excitons, phonons and spin–orbit coupling, which usually lower absorption edges, are left out. Started from r²SCAN it averaged 0.1 eV above 24 simple solids' measured gaps, and started from HSE06 0.3, scattering by 0.2. From r²SCAN, shallow filled d levels left gaps too narrow, by 1.4 eV in CuCl and 0.5 in ZnO, probably partly because our basis is incomplete. The DFT code calculates the quasiparticle levels. Our own scripts extrapolate them in plane waves and k-points, interpolate the corrections onto the crystal's denser bands, and for heavy atoms may estimate spin–orbit coupling from its effect in r²SCAN."}, "notes": ["G₀W₀ from HSE06, by the DFT code, on the structure that r²SCAN relaxed in the DFT code, with the screening's full dependence on frequency and without spin–orbit coupling or phonons."], "caution": "Some of these results are doubtful; see the notes after them.", "structure": {"cell": {"a": 10.543}, "sites": [["Bi", "16c", 0.0865, 0.0865, 0.0865], ["Ge", "12a", 0.375, 0, 0.25], ["O", "48e", 0.0383, 0.1238, 0.6804]], "relaxed_in": "r²SCAN", "starting_structure": "a measured one from the Crystallography Open Database"}, "values": {"band_gap_by_G₀W₀_from_HSE06_in_eV": 5.99, "least_direct_gap_by_G₀W₀_from_HSE06_in_eV": 6.04, "excess_of_the_least_direct_gap_over_the_band_gap_by_G₀W₀_from_HSE06_in_eV": 0.04}, "notes_on_the_results": {"notes": ["Band gap by G₀W₀: 5.99 eV, indirect, from H to a point near k = (0.5, 0, 0). At their nearest, the two edges' k-points lie 0.30 Å⁻¹ apart. The least direct gap is 6.04 eV, at a point near k = (0.8, 0, 0). Here k is in the reciprocal axes of the conventional cell.", "In HSE06, G₀W₀'s two edge states lie 4.96 eV apart. With bare exact exchange in place of HSE06's exchange and correlation they would lie 12.0 eV apart, so screening takes back 6.0 eV. The quasiparticles' weights Z are 0.80 at the top and 0.84 at the bottom.", "Convergence: 8 k-points, with the screening and the empty bands cut off at 100 eV, give an unconverged 5.65 eV. Extrapolating the mesh, from 2 and 8 points, changes that by −0.02 eV. Extrapolating the basis, by runs with harder PAW files and cutoffs of up to 260 eV on a coarser mesh, from r²SCAN, and by a remainder that is fitted to higher cutoffs in small cells, changes it by +0.36 eV. An edge lies between the mesh's points, where the correction is interpolated. The numerical error is about ±0.09 eV, mostly from the basis.", "Spin–orbit coupling narrows r²SCAN's gap by 0.47 eV."], "on_the_method": {"caveats": ["An edge lies between the mesh's points, where the correction is interpolated. The numerical error is about ±0.09 eV, mostly from the basis."], "uncertainty_of_the_calculation": {"band gap": "0.09 eV"}}}, "run_times": {"this_calculation": ["G₀W₀@HSE06 quasiparticle energies with their ground state, 2 runs (38 atoms, 1,505 bands, 100 eV screening cutoff): 11 min (2 k-points) and 74 min (2×2×2 k-mesh) on 16 vCPUs (AMD EPYC).", "G₀W₀@r²SCAN quasiparticle energies with their ground state (38 atoms, 1 k-point, 1,505 bands, 100 eV screening cutoff): 3.7 min on 4 vCPUs (Intel Xeon).", "G₀W₀@r²SCAN quasiparticle energies with their ground state, 2 runs (38 atoms, 1 k-point): 89 s (1,638 bands, 105 eV screening cutoff) and 6.1 min (3,026 bands, 165 eV screening cutoff) on 16 vCPUs (AMD EPYC).", "G₀W₀@r²SCAN quasiparticle energies with their ground state (38 atoms, 1 k-point, 5,784 bands, 260 eV screening cutoff): 12 min on 60 vCPUs (AMD EPYC).", "r²SCAN+SOC single point with band energies (38 atoms, 3×3×3 k-mesh, with a search for the band edges over many further k-points): 13 min on 16 vCPUs (AMD EPYC).", "r²SCAN single point with band energies (38 atoms, 3×3×3 k-mesh, bands at 3 k-points): 35 s on 4 vCPUs (Intel Xeon).", "Together these used 41 vCPU-hours."]}}